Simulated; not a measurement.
{"formula": "Ca3Ni4Si4", "space_group": "Immm", "property": "orbital make-up of the electronic states", "method": {"name": "r²SCAN, with Löwdin's projections of the states", "program": "our DFT code", "known_error": "In our tests on 61 crystals, our DFT code and VASP agreed within 0.05 eV on a centre and 1 point on a share nine times in ten, but another choice of orbitals often changes a share by 10 to 60% of itself, and typically moves a centre by 0.1 eV, or by 0.3 for an early metal's d and 0.7 for a metal's p."}, "notes": ["Our DFT code projects the states on free atoms' orbitals, made orthogonal by Löwdin's method, and our own script averages over energy, so counts and shares are approximate.", "A shell's centre is the mean energy of the middle 80% of its filled states, over all its element's atoms, and its marks are the means around their 10% and 90% points. Its count includes its share of the bonds, so a formally empty shell has one too.", "Energies are from the Fermi level, and states are counted down to −12 eV, or −17 for Si 3p. A shell may have gaps between its marks, so its centre is a mean and needn't be a level. Weight in a distant band can pull a mark far out, and the centre too.", "Densities of states are of both spins, and are converged to about 5%, except beside narrow peaks and in dips. Those at the Fermi level are averaged over about 0.1 eV, so beside a steep edge they take in its tail.", "The rest of the states lies in shells that aren't named, such as most elements' outer s, or in no orbital, as between the atoms. Most metals' empty p shells aren't projected on, so their neighbours' counts and shares take in part of that weight.", "The empty d shell of Ca is projected on for the shares, and not for the counts.", "The d shell of Ca is wide enough to take in part of the neighbours' states, so its weight at the Fermi level can be too high."], "caution": "The crystal's structure or ground state is in some doubt; see the notes after the results.", "values": {"filled_shells": {"Ni 3d": {"electrons_per_atom": 9.0, "centre_eV": -2.06, "lower_mark_eV": -3.4, "upper_mark_eV": -0.9}, "Si 3p": {"electrons_per_atom": 3.4, "centre_eV": -2.99, "lower_mark_eV": -5.3, "upper_mark_eV": -0.6}}, "states_at_the_fermi_level_per_eV_per_atom": 0.46, "mean_states_per_eV_per_atom_in_ranges_from_the_fermi_level": {"−1.5 to 0 eV": 0.73, "−0.3 to 0 eV": 0.55, "0 to 0.3 eV": 0.49, "0 to 1.5 eV": 0.44}, "shares_at_the_fermi_level_percent": {"Ni 3d": 39, "Si 3p": 33, "Ca 3d": 16, "the rest": 11}, "states_at_the_fermi_level_per_eV_per_atom_of_its_element": {"Ca 3d": 0.27, "Ni 3d": 0.49, "Si 3p": 0.42}}, "structure": {"cell": {"a": 3.978, "b": 4.143, "c": 22.844}, "sites": [["Ca", "2a", 0, 0, 0], ["Ca", "4j", 0.5, 0, 0.148], ["Ni", "4i", 0, 0, 0.2479], ["Ni", "4j", 0.5, 0, 0.3989], ["Si", "4i", 0, 0, 0.4485], ["Si", "4j", 0.5, 0, 0.2983]], "relaxed_in": "r²SCAN", "starting_structure": "a calculated one from the Alexandria database"}, "ground_state": {"method": "r²SCAN", "program": "our DFT code", "energy_above_hull_meV_per_atom": 40, "magnetic_order": "none"}, "notes_on_the_results": {"notes": ["Within 1.5 eV of the Fermi level the density of states, per eV and atom and averaged over about 0.1 eV, is highest (1.48) at the lower end of that range. Within 1.5 eV of the Fermi level it is lowest (0.35) at +1.45 eV.", "The remaining notes are on the crystal's structure and ground state.", "Another structure of this formula, one from Alexandria in space group I-43m, lies 32 meV per atom below the crystal."]}, "run_times": {"this_property": ["Our DFT code, r²SCAN single point with density of states, 2 runs (11 atoms, 9×9×9 k-mesh, 17×17×17 k-mesh for the density of states): 38 to 46 s each on 16 vCPUs (AMD EPYC).", "Of these, the runs added for the analysis of the shells (methods run: r²SCAN) used 10 vCPU-minutes.", "Of these, the runs added for the analysis of the Fermi level (methods run: r²SCAN) used 12 vCPU-minutes.", "A calculation may also rest on runs that weren't added for it."]}}